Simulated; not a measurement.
{"formula": "Be4Si2O7(OH)2", "space_group": "Cmc2_1", "property": "relaxed structure and ground state", "method": {"name": "PBE+D3", "program": "dft", "in_general": "The crystal is relaxed with density functional theory in a plane-wave PAW code, using PBE+D3, with spin. That is PBE, a GGA functional, with the D3(BJ) correction for dispersion forces. DFT starts from a learned potential's guess (PET-MAD or PET-OMat) where that lies near the starting structure, and from the starting structure too where the guess goes far. A few collinear magnetic orders are tried wherever a moment survives, and the relaxation keeps the starting symmetry unless such an order lowers it. All this is at 0 K, for perfectly ordered crystals, without zero-point energy, spin–orbit coupling or a Hubbard U."}, "values": {"volume_Å3_per_atom": 8.85, "density_g_per_cm3": 2.63, "formation_energy_eV_per_atom": -2.485, "band_gap_eV": 6.0, "least_direct_gap_eV": 6.18, "magnetic_order": "none"}, "structure": {"cell": {"a": 8.699, "b": 15.146, "c": 4.569}, "sites": [["Be", "8b", 0.1708, 0.0541, 0], ["Be", "8b", 0.1723, 0.2787, 0.4949], ["H", "4a", 0, 0.137, 0.7868], ["H", "4a", 0, 0.1966, 0.2747], ["Si", "8b", 0.1742, 0.3868, 0.9964], ["O", "4a", 0, 0.0936, 0.9446], ["O", "4a", 0, 0.2398, 0.4338], ["O", "4a", 0, 0.42, 0.9289], ["O", "8b", 0.2034, 0.2898, 0.8458], ["O", "8b", 0.2043, 0.043, 0.351], ["O", "8b", 0.2064, 0.3761, 0.3476]], "relaxed_in": "PBE+D3", "starting_structure": "a measured one from the Crystallography Open Database", "before_relaxation": {"space_group": "Cmc2_1", "cell": {"a": 8.713, "b": 15.268, "c": 4.568}, "sites": [["Be", "8b", 0.1726, 0.0525, 0], ["Be", "8b", 0.1736, 0.2798, 0.4947], ["H", "4a", 0, 0.1325, 0.7968], ["H", "4a", 0, 0.2006, 0.2641], ["Si", "8b", 0.1749, 0.3859, 0.9978], ["O", "4a", 0, 0.0876, 0.9416], ["O", "4a", 0, 0.2447, 0.4315], ["O", "4a", 0, 0.4153, 0.9354], ["O", "8b", 0.2062, 0.2909, 0.845], ["O", "8b", 0.2095, 0.043, 0.3503], ["O", "8b", 0.2101, 0.3757, 0.3438]]}}, "measured": ["Measured at an unlisted temperature: a = 8.713 Å, b = 15.268 Å and c = 4.568 Å (Downs and Ross, American Mineralogist 72, 979, 1987; COD 9001104). The relaxed volume is 0.9% smaller. In the measured cell, the relaxed fractional coordinates put every atom within 0.10 Å of its measured place."], "notes_on_the_results": {"notes": ["Relaxed Be₄Si₂O₇(OH)₂: space group Cmc2_1, 34 atoms in the primitive cell, 8.85 Å³ per atom, 2.63 g/cm³", "Neighbours: Be1 and Be2 have 4 O at 1.62 to 1.66 Å [BeO₄ tetrahedron, angles 106 to 115°]. H1 and H2 have 1 O at 0.98 Å, and face 1 O at 2.17 to 2.24 Å (O–H···O 176 to 178°). Si has 4 O (1 at 1.63 and 3 at 1.64 Å) [SiO₄ tetrahedron]. O1 and O2 have 1 H at 0.98 Å and 2 Be at 1.62 to 1.63 Å (Be–O–Be 133°). O3 has 2 Si at 1.63 Å (137° apart). O4, O5 and O6 have 2 Be at 1.63 to 1.66 Å and 1 Si at 1.64 Å. The shortest Be–Si distance is 2.79 Å, Be–Be 2.79 Å and Si–Si 3.03 Å.", "Formation energy: −2.485 eV per atom, from hcp Be (space group P6_3/mmc), H₂ molecules, Si (space group Fd-3m) and O₂ molecules.", "Magnetism: no moments survive from a start with parallel spins.", "Band gap (PBE+D3): 6.00 eV, indirect, from a point near k = (0.5, 0.17, 0.42) to Γ. The least direct gap is 6.18 eV, at Γ. Here k is in the reciprocal axes of the conventional cell."]}, "run_times": {"this_calculation": ["The learned potential PET-MAD, first guess at the structure, which DFT may not use (34 atoms): 13 s on 4 vCPUs (AMD EPYC).", "PBE+D3 single point, 2 runs (34 atoms): 11 s (32 k-points, spin-polarised) and 18 s (120 k-points) on 4 vCPUs (AMD EPYC).", "PBE+D3 relaxation (34 atoms, 32 k-points, 7 steps): 12 s on 4 vCPUs (AMD EPYC).", "PBE+D3 single point with band energies (34 atoms, 32 k-points, bands at 65 k-points): 9 s on 16 vCPUs (AMD EPYC).", "PBE+D3 single point with band energies (34 atoms, 32 k-points, bands at 29 k-points): 16 s on 4 vCPUs (AMD EPYC).", "s-dftd3, D3 dispersion energies at several volumes (34 atoms): 1 s on 4 vCPUs (AMD EPYC).", "Together these used 7.1 vCPU-minutes."]}}